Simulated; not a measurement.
{"formula": "YAlSe3", "space_group": "Cm", "property": "refractive index and optical absorption", "method": {"name": "r²SCAN+rVV10 by independent particles, moved to HSE06's gap, without excitons, local fields, phonons or spin–orbit coupling", "program": "dft", "known_error": "In our tests on 54 crystals with direct gaps over 1.2 eV, it missed the refractive index measured below the gap by 3% on average, while Abbe numbers were about a quarter too high, and absorption near the edge was often only half the measured."}, "notes": ["Local fields would lower the index and the absorption most for light polarised perpendicular to its layers. In our tests on four layered semiconductors, that index less the one within the layers was 0.2 to 0.6 too high, so a large birefringence may be half the real one, and a small one many times too small or of the wrong sign.", "The onsets share the error of HSE06's gap. In our tests on 150 semiconductors to which it gave 1 to 4 eV, HSE06 missed the measured gap by 0.3 eV on average, and was up to about 1 eV too narrow in ionic ones.", "The remaining notes are on the crystal's structure and ground state.", "The gap in r²SCAN+rVV10 is typically 20 to 30% too narrow, by our tests."], "caution": "Some of these results are doubtful; see the notes after them.", "structure": {"cell": {"a": 21.001, "b": 3.839, "c": 6.574, "beta": 99.6}, "sites": [["Y", "2a", 0, 0, 0], ["Y", "2a", 0.1408, 0, 0.5755], ["Al", "2a", 0.4343, 0, 0.4286], ["Al", "2a", 0.7072, 0, 0.0727], ["Se", "2a", 0.2494, 0, 0.9222], ["Se", "2a", 0.4197, 0, 0.7745], ["Se", "2a", 0.5434, 0, 0.3461], ["Se", "2a", 0.5974, 0, 0.8756], ["Se", "2a", 0.7212, 0, 0.4352], ["Se", "2a", 0.8911, 0, 0.2347]], "relaxed_in": "r²SCAN+rVV10", "starting_structure": "a calculated one from the Alexandria database"}, "values": {"refractive_index_at_long_wavelengths": 2.5, "electronic_permittivity": 6.24, "refractive_index_at_589_nm": 2.74, "refractive_index_at_589_nm_by_polarisation": {"at 35° from a": 2.69, "at 25° from c": 2.72, "along b": 2.8}, "birefringence_at_long_wavelengths": 0.061, "birefringence_at_589_nm": 0.106, "abbe_number": null, "onset_of_direct_absorption_at_1_per_μm_eV": 2.27, "onset_above_band_gap_eV": 0.24, "onset_of_direct_absorption_at_10_per_μm_eV": 3.29, "direct_absorption_at_589_nm_per_μm": 0.28, "efficiency_of_an_ideal_solar_cell_0.5_μm_thick_by_direct_absorption_percent": 16.5}, "ground_state": {"method": "r²SCAN+rVV10", "program": "dft", "energy_above_hull_meV_per_atom": 34, "magnetic_order": "none"}, "notes_on_the_results": {"notes": ["Every transition is moved up by 0.46 eV, which makes the least direct gap 2.07 eV, as in HSE06. The band gap in HSE06 is 2.03 eV, and without phonons nothing is absorbed between the two.", "The transition across r²SCAN+rVV10's least direct gap, at Γ, is weak: its Kane energy 2|p|²/m is 0.08 eV, as a mean over polarisations. The first transition at that point whose mean Kane energy is 1 eV or more lies 1.89 eV higher.", "Some polarisation reaches 1 per μm at 2.12 eV, and at 2.53 eV all of them do, a spread of 0.41 eV. The first polarisation lies nearly perpendicular to the bc plane and the last at 20° from c, 74° apart.", "Up to 9 eV, the mean ε₂, smoothed by 0.1 eV, has a peak of 11 at 6.3 eV.", "Light of 589 nm lies above the direct gap, so the index there is the real part of a complex one, which we haven't tested and which can change fast with the wavelength. The mean index rises by 0.1167 from 656 to 486 nm, for an Abbe number of 14.9, which doesn't count, since the crystal absorbs at or near those wavelengths.", "Sunlight (AM1.5G) offers 13.9 mA/cm² above the band gap of 2.03 eV, of which a film 500 nm thick on a mirror, with no reflection at its front, absorbs 10.4. With only the radiative loss of a perfect absorber with that gap, a film's efficiency would be 16.5%.", "Spin–orbit coupling, which is left out, narrows the band gap by 0.06 eV, and may move the onsets by as much.", "The remaining notes are on the crystal's structure and ground state.", "Another structure of this formula, one from Alexandria in space group Pm, lies 9 meV per atom below the crystal."]}, "run_times": {"this_property": ["HSE06 single point with band energies (10 atoms, 36 k-points, bands at 4 k-points): 26 s on 16 vCPUs (AMD EPYC).", "r²SCAN+rVV10 single point with independent-particle optics (10 atoms, 80 k-points, 40-point k-mesh for the optics, 120 bands, k·p interpolation between the k-points): 60 s on 4 vCPUs (AMD EPYC).", "r²SCAN+rVV10 single point with independent-particle optics (10 atoms, 80 k-points, 1 k-point for the optics, 29 empty bands): 45 s on 4 vCPUs (AMD EPYC).", "Together these used 14 vCPU-minutes."]}}